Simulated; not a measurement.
{"formula": "RbAuNpTe3", "space_group": "Cmcm", "property": "refractive index and optical absorption", "method": {"name": "r²SCAN+rVV10 by independent particles, moved to HSE06's gap, without excitons, local fields, phonons or spin–orbit coupling", "program": "dft", "known_error": "We have no test on magnets, and in our tests on 54 other crystals with direct gaps over 1.2 eV, it missed the refractive index measured below the gap by 3% on average."}, "notes": ["Spin–orbit coupling, which is left out, splits a partly filled f shell, and may change the gap and this spectrum markedly.", "The onsets share the error of HSE06's gap. We have no test on such magnets, and in our tests on four magnetic dioxides of actinides HSE06 missed the measured gap by 0.3 eV on average.", "The remaining notes are on the crystal's structure and ground state.", "A partly filled 5f shell has several states in r²SCAN, and a calculation can end in one that is up to 0.1 eV per atom above the lowest, with another gap and another ranking of the magnetic orders.", "The ground state's moments on neptunium are the spins alone, without the orbital moments that spin–orbit coupling brings. The real moments on neptunium, and their order, may be quite different, or they may vanish.", "With moments on an open 5f shell, the gap in r²SCAN+rVV10 was typically one to two thirds of HSE06's in our tests, both without spin–orbit coupling, which may narrow them.", "r²SCAN+rVV10 can choose the wrong magnetic order, or give one to a crystal that really has none."], "caution": "The crystal's structure or ground state is in some doubt; see the notes after the results.", "structure": {"cell": {"a": 4.402, "b": 15.901, "c": 11.378}, "sites": [["Rb", "4c", 0, 0.2467, 0.25], ["Au", "4c", 0, 0.5382, 0.25], ["Np", "4a", 0, 0, 0], ["Te", "4c", 0, 0.9305, 0.25], ["Te", "8f", 0, 0.3686, 0.5478]], "relaxed_in": "r²SCAN+rVV10", "starting_structure": "a calculated one from the Open Quantum Materials Database"}, "values": {"refractive_index_at_long_wavelengths": 2.95, "electronic_permittivity": 8.67, "refractive_index_at_589_nm": 3.04, "refractive_index_at_589_nm_by_polarisation": {"along a": 3.34, "along b": 2.8, "along c": 3.14}, "birefringence_at_long_wavelengths": 0.49, "birefringence_at_589_nm": 0.549, "abbe_number": null, "onset_of_direct_absorption_at_1_per_μm_eV": 1.53, "onset_above_band_gap_eV": 0.48, "onset_of_direct_absorption_at_10_per_μm_eV": 1.64, "direct_absorption_at_589_nm_per_μm": 18, "efficiency_of_an_ideal_solar_cell_0.5_μm_thick_by_direct_absorption_percent": 20.1}, "ground_state": {"method": "r²SCAN+rVV10", "program": "dft", "energy_above_hull_meV_per_atom": 0, "magnetic_order": "antiferromagnetic", "kind_of_order_is_decided_in_this_method": false}, "notes_on_the_results": {"notes": ["Every transition is moved up by 0.67 eV, which makes the least direct gap 1.31 eV, as in HSE06. The band gap in HSE06 is 1.04 eV, and without phonons nothing is absorbed between the two.", "The transition across r²SCAN+rVV10's least direct gap is forbidden or nearly so: its Kane energy 2|p|²/m is under 0.01 eV. The first transition at that point whose mean Kane energy is 1 eV or more lies 1.82 eV higher.", "Some polarisation reaches 1 per μm at 1.48 eV, and at 1.58 eV all of them do, a spread of 0.10 eV. By axis, it is first reached at 1.48 eV along a, 1.58 eV along b and 1.54 eV along c.", "Up to 8 eV, the mean ε₂, smoothed by 0.1 eV, has peaks of 5.8 at 1.9 eV, 8.9 at 4.2 eV and 7.6 at 6.5 eV.", "Light of 589 nm lies above the direct gap, so the index there is the real part of a complex one, which we haven't tested and which can change fast with the wavelength. The mean index doesn't rise from 656 nm to 486, where it is 3.10 and 2.82, so it has no Abbe number.", "Sunlight (AM1.5G) offers 45.9 mA/cm² above the band gap of 1.04 eV, of which a film 500 nm thick on a mirror, with no reflection at its front, absorbs 29.4 by direct transitions. With only the radiative loss of a perfect absorber with that gap, a film's efficiency would be 20.1%. That is as uncertain as the absorption near the edge.", "The shift exceeds the gap that it corrects, so the strength of the absorption near the edge is uncertain. Where that absorption is strong, the index is uncertain too, even at long wavelengths. In a magnet one shift for all transitions is crude, and those within an ion's own shell, which colour many such crystals, are missing. With Np, spin–orbit coupling could lower the edge by anything from almost nothing to about 1.2 eV, and no value from this spectrum is corrected for that. If p, d or f levels of Au, Np and Te form a band edge, spin–orbit coupling mixes them, which can brighten a weak or forbidden transition, though not one that parity forbids, and can shrink the spread between polarisations. r²SCAN+rVV10 misplaces the f levels of Np, so the transitions from or to them are unreliable.", "The remaining notes are on the crystal's structure and ground state.", "The magnetic order is undecided, since the states that were compared may fill their orbitals differently.", "An earlier run with moments ended about 34 meV per atom below the ground state that is given, in a state of the electrons that the final runs didn't find again. So the crystal's energy is probably too high by about that, and the differences between its magnetic orders are in doubt.", "The ground state's band edges weren't searched for again with spin–orbit coupling, so its gap with that may be too wide."]}, "run_times": {"this_property": ["HSE06 single point with band energies, 2 runs (24 atoms, 8 k-points, bands at 6 k-points, spin-polarised): 25 to 50 min each on 32 vCPUs (Intel Xeon).", "PBEsol+U single point, with its SCF unconverged (24 atoms, 4 k-points, spin-polarised): 3.7 min on 4 vCPUs (Intel Xeon).", "PBEsol+U single point, 2 runs (24 atoms, 4 k-points, spin-polarised): 46 s to 17 min each on 4 vCPUs (Intel Xeon).", "PBEsol+U search for the lowest filling of the orbitals (24 atoms, 4 k-points, spin-polarised, light settings): 8.0 min on 4 vCPUs (Intel Xeon).", "r²SCAN+rVV10 single point with independent-particle optics (24 atoms, 60 k-points, 185 empty bands, k·p interpolation between the k-points, spin-polarised): 87 min on 32 vCPUs (Intel Xeon).", "r²SCAN+rVV10 single point with independent-particle optics (24 atoms, 60 k-points, 1 k-point for the optics, 88 empty bands, spin-polarised): 7.0 min on 16 vCPUs (Intel Xeon).", "Together these used 90 vCPU-hours."]}}